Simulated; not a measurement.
{"formula": "CaS", "space_group": "Fm-3m", "property": "point defect", "of": {"defect": "P on S's site"}, "method": {"name": "HSE06 supercell at one k-point, with the atoms held where r²SCAN left them after a search in PBEsol, and corrected for its size", "program": "VASP 6.6.1, with our DFT code for the band gap and the permittivities, and pydefect 0.10.1 for the correction", "known_error": "Only two deep acceptors' levels were checked, which were 0.06 and 0.13 eV deeper than measured."}, "notes": ["Each charge's spin was chosen at a k-point that splits degenerate levels, and in PBEsol unless another came close there, so a higher one may be the true one. Only the nearest neighbours are listed, so longer bonds may be left out.", "The remaining notes are on the crystal's structure and ground state.", "The gap in r²SCAN is typically 20 to 30% too narrow, by our tests."], "caution": "Some of these results are doubtful; see the notes after them.", "structure": {"cell": {"a": 5.696}, "sites": [["Ca", "4a", 0, 0, 0], ["S", "4b", 0.5, 0.5, 0.5]], "relaxed_in": "r²SCAN", "starting_structure": "a measured one from the Crystallography Open Database"}, "values": {"host_band_gap_eV": 3.42, "stable_charges": [3, 1, 0, -1], "transition_levels": [{"charges": "+3/+1", "above_valence_band_eV": 0.5, "below_conduction_band_eV": 2.92}, {"charges": "+1/0", "above_valence_band_eV": 0.53, "below_conduction_band_eV": 2.89}, {"charges": "0/-1", "above_valence_band_eV": 1.41, "below_conduction_band_eV": 2.0}]}, "ground_state": {"method": "r²SCAN", "program": "our DFT code", "energy_above_hull_meV_per_atom": 0, "magnetic_order": "none"}, "notes_on_the_results": {"notes": ["Charges from +3 to −1 were calculated, in a supercell of 54 atoms whose images lie 12.1 Å apart. There, at one mean-value k-point, away from Γ, VASP relaxed 18 defect structures with PBEsol, and then, with r²SCAN, the best at each charge that the defect held. A relaxation stops, often at its first step in the second functional, once it is predicted to gain under 4 meV more in the first or 8 meV in the second, and that gain is counted. One that runs out of steps may have up to 50 meV left. The size correction (after Kumagai and Oba) uses a static permittivity of 10.8.", "VASP then ran HSE06 on five of the defect's structures and on the perfect cell, with the atoms held. Those are the states that were stable in r²SCAN or might become so, and the hybrid hasn't tested any other charge. The valence-band top is the perfect cell's highest level, moved by r²SCAN's step from its k-point to the true top, and the gap of 3.4 eV is HSE06's by our DFT code.", "As the Fermi level rises through the gap, the defect's charge goes from +3 to +1, then 0, then −1. (+3/+1) lies 0.50 eV above the valence-band top and 2.92 eV below the conduction-band bottom. It takes more than one electron at once (negative U), and there the charge +2 lies 0.12 eV higher. (+1/0) lies 0.53 eV above the valence-band top and 2.89 eV below the conduction-band bottom. (0/−1) lies 1.41 eV above the valence-band top and 2.00 eV below the conduction-band bottom.", "Counting from the valence-band top, the study from r²SCAN's energies, in the same gap, has (+3/+1) at 0.28 eV; (+1/0) at 0.56 eV; (0/−1) at 1.42 eV.", "At a charge of −1, it has 6 Ca at 2.80 Å, where S had 6 Ca at 2.85 Å. At a charge of 0, with one unpaired electron and 70% of the atoms' spin on one P, it has 6 Ca at 2.89 Å, where S had 6 Ca at 2.85 Å. At a charge of +1, with two unpaired electrons and 68% of the atoms' spin on one P, it has 6 Ca at 2.98 to 3.00 Å, where S had 6 Ca at 2.85 Å. At a charge of +3, it has 2 S at 2.17 Å and 3 Ca at 2.58 to 2.88 Å, where S had 6 Ca at 2.85 Å (of which 3 Ca are now 4.10 to 4.60 Å away), and lies 1.8 Å off the site, and one Ca atom has moved 0.8 Å away from the defect's site.", "HSE06 often makes so wide a gap too narrow, by a few tenths of an eV or, in the widest, by over 2 eV, so levels may lie further from one edge or both than is given, and one just inside the true gap may be missed."]}, "run_times": {"this_property": ["Our DFT code, r²SCAN single point (2 atoms, 6×6×6 k-mesh): 4 s on 4 vCPUs (AMD EPYC).", "Our DFT code, HSE06 single point (2 atoms, 6×6×6 k-mesh): 4 s on 16 vCPUs (AMD EPYC).", "Our DFT code, r²SCAN single point with band energies (2 atoms, 7×7×7 k-mesh, bands at 4 k-points): 4 s on 4 vCPUs (AMD EPYC).", "Our DFT code, r²SCAN DFPT Γ-point phonons, permittivity and Born charges with their ground state (2 atoms, 6×6×6 k-mesh, further k-points of its own for the field's response): 8 s on 4 vCPUs (AMD EPYC).", "pydefect, finite-size charge corrections, 24 runs: 1 to 3 s each on 4 vCPUs, summing to 48 s.", "Its runs, timed or not, include those on the perfect crystal, and the semilocal search for the defect's structures."]}}